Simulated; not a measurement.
{"molecule": "MoBr(CO)3", "what": "The cross section and rate for the ionisation of bromotricarbonylmolybdenum by electrons, with its polarisability, in the gas", "formula": "C3BrMoO3", "ligands": {"CO": "carbonyl"}, "about": "Each species is calculated as one molecule in vacuum, in its lowest form found. Molecules are chosen to fill series, and some have never been made.", "series": ["The ions of MBr(CO)3, in the gas", "The ions of Mo(CO)3X, in the gas", "The ions of MoBrₙ(CO)3, in the gas", "The ions of MoBr(CO)ₙ, in the gas"], "method": {"structure": "The lowest form found of the neutral, a doublet, from starts that the learned potential OrbMol-v2 proposed. It was relaxed in ωB97X-D3(BJ), in PySCF.", "cross_section": "The binary-encounter-Bethe (BEB) model of Kim and Rudd (Phys. Rev. A 50, 3954), a formula with no fitted constant, on the binding and kinetic energies of Hartree–Fock orbitals from PySCF 2.15.1. Those are in def2-TZVP. The level with the largest share (98%) of the orbital that ωB97X-D3(BJ)'s ion lacks is moved to ωB97M-V's vertical ionisation energy, as is any that lies above that, and the others keep Hartree–Fock's energies, which are often too deep. The rates depend strongly on those levels, so they're rougher than the peak. It's the total over all the ions that a collision gives, but leaves out excitation followed by autoionisation. Orbitals of like energies are listed together. Atoms beyond Ne have that basis uncontracted, and SBKJC core potentials, after Huo and Kim (Chem. Phys. Lett. 319, 576). Ionisation from those cores is left out.", "on_G₀W₀'s_levels": "The same sum, on ωB97X-D3(BJ)'s orbitals in that basis, with their binding energies from PySCF's G₀W₀ (density-fitted, by analytic continuation), and with no level moved. Each estimates a band of the photoelectron spectrum, without spin–orbit coupling, though beyond about 20 eV a real band often breaks up into satellites. Levels that DFT puts deeper than 40 eV only keep DFT's energies, and are marked so. A level's make-up is Löwdin's, in the free atoms' orbitals. Each spin has levels of its own, which only roughly stand for the ion's multiplets.", "dipole_and_polarisability": "ωB97M-V without its VV10 term, in PySCF, with all electrons in x2c-TZVPPall and diffuse functions. The polarisability is the electronic part alone, from the dipole in small static fields."}, "checks_against_measurements": ["On 1 measured peak cross section of a transition metal's compound, BEB on Hartree–Fock's levels is off by 0.30 Å² (2.0%), but that is too few to judge. BEB on G₀W₀'s levels is off by 9.7%.", "The rates, and the cross sections away from the peak, aren't checked.", "On 23 measured first photoelectron bands of transition metals' compounds (mostly closed shells), G₀W₀ is off by a mean of 0.25 eV (2.6%) and at most 0.7 eV, which passes the limit of 5% that was set beforehand. Their deeper levels aren't checked.", "On 16 measured polarisabilities (of hydrides, halides, three metallocenes and OsO4), ωB97M-V is off by a mean of 0.31 Å³ (3.6%), which passes the limit of 6% that was set beforehand, as do its trends. It had no case like this one, so this counts as unchecked."], "vertical_ionisation_energy_eV": {"ωB97M-V": 8.65, "PBE0-D3(BJ)": 8.71, "r²SCAN-D4": 8.69, "B2GP-PLYP-D3(BJ)": 8.82, "CCSD(T)": 8.73}, "Hartree–Fock_orbitals_[binding_eV,kinetic_eV,electrons]": [[8.9, 39.6, 1, "moved to the ionisation energy"], [9.6, 38.5, 1], [9.8, 47.7, 1], [10.3, 36.1, 1], [10.5, 48.0, 1], [11.3, 18.1, 3], [12.1, 31.3, 1], [12.7, 25.1, 1], [13.0, 28.6, 1], [17.2, 54.2, 4], [17.6, 52.0, 3], [18.1, 51.9, 4], [18.4, 50.3, 4], [18.6, 51.6, 1], [19.1, 49.8, 2], [22.2, 69.4, 3], [22.8, 66.0, 3], [27.3, 13.9, 2], [41.5, 77.5, 6], [50.5, 49.8, 2], [52.0, 49.3, 3], [52.8, 49.4, 1], [82.8, 32.7, 2], [310.2, 436.2, 6], [562.5, 794.4, 6]], "BEB_cross_section_Å²": {"10 eV": 0.148, "12 eV": 0.864, "15 eV": 2.6, "20 eV": 5.4, "30 eV": 10.2, "50 eV": 14.4, "70 eV": 15.6, "100 eV": 15.6, "200 eV": 12.8, "500 eV": 7.78, "1000 eV": 4.78}, "its_peak": {"eV": 82, "Å²": 15.7}, "BEB_rate_coefficient_for_Maxwellian_electrons_m³_per_s": {"kT = 2 eV": {"value": 4.6e-16, "with_the_methods'_highest_and_lowest_ionisation_energies": [4.4e-16, 4.6e-16]}, "kT = 3 eV": {"value": 3.4e-15, "with_the_methods'_highest_and_lowest_ionisation_energies": [3.4e-15, 3.4e-15]}, "kT = 5 eV": {"value": 2.1e-14, "with_the_methods'_highest_and_lowest_ionisation_energies": [2.1e-14, 2.1e-14]}, "kT = 10 eV": {"value": 1.1e-13, "with_the_methods'_highest_and_lowest_ionisation_energies": [1e-13, 1.1e-13]}}, "on_G₀W₀'s_levels": {"G₀W₀_levels_[binding_eV,kinetic_eV,electrons,make-up]": [[8.6, 42.7, 1, "42% Mo 4d, 20% O 2p"], [8.9, 42.2, 1, "41% Mo 4d, 21% Br 4p"], [8.9, 50.1, 1, "70% Mo 4d, 20% O 2p"], [9.1, 43.6, 1, "52% Mo 4d, 24% Br 4p"], [9.2, 50.4, 1, "71% Mo 4d, 20% O 2p"], [10.8, 18.8, 3, "90% Br 4p"], [11.1, 25.2, 1, "69% Br 4p, 26% Mo 4d"], [11.9, 26.9, 2, "71% Br 4p, 20% Mo 4d"], [15.1, 55.9, 2, "42% O 2p"], [15.5, 54.7, 3, "56% O 2p, 25% C 2p"], [15.8, 54.0, 3, "54% O 2p, 27% C 2p"], [16.2, 52.1, 6, "53% O 2p, 30% C 2p"], [16.6, 51.4, 4, "55% O 2p, 32% C 2p"], [18.8, 68.7, 2, "48% O 2p, 20% C 2s"], [19.3, 69.0, 2, "49% O 2p, 21% C 2s"], [19.5, 61.6, 2, "36% O 2p, 28% C 2s"], [23.4, 14.2, 2, "92% Br 4s"], [35.0, 78.6, 6, "57% O 2s"], [46.1, 49.7, 5, "97% Mo 4p", "DFT's"], [46.7, 49.6, 1, "97% Mo 4p", "DFT's"], [73.2, 33.0, 2, "94% Mo 4s", "DFT's"], [283.5, 435.4, 6, "99% C 1s", "DFT's"], [525.6, 793.7, 6, "100% O 1s", "DFT's"]], "BEB_cross_section_Å²": {"10 eV": 0.367, "12 eV": 1.39, "15 eV": 3.41, "20 eV": 7.14, "30 eV": 12.8, "50 eV": 17.3, "70 eV": 18.5, "100 eV": 18.2, "200 eV": 14.8, "500 eV": 8.88, "1000 eV": 5.44}, "its_peak": {"eV": 78, "Å²": 18.5}, "BEB_rate_coefficient_for_Maxwellian_electrons_m³_per_s": {"kT = 2 eV": 6.9e-16, "kT = 3 eV": 4.8e-15, "kT = 5 eV": 2.8e-14, "kT = 10 eV": 1.3e-13}, "agreement": "Its first level, at 8.61 eV, is 1% below ωB97M-V's vertical ionisation energy. Its peak is 18% above that on Hartree–Fock's levels, and its rate at kT = 3 eV is 40% above theirs."}, "in_ωB97M-V": {"dipole_moment_D": 1.81, "mean_polarisability_Å³": 16.8}, "atoms_in_ωB97X-D3(BJ)_Å": "Mo 0.000 0.000 0.000; Br 1.379 -1.383 -1.451; C 0.592 1.836 -0.060; O 0.938 2.927 -0.088; C 0.018 0.366 1.948; O 0.071 0.599 3.064; C -1.777 0.868 -0.176; O -2.781 1.394 -0.312", "run_times": ["ωB97X-D3(BJ) relaxations of a neutral species, with its vibrations, and its single points in four functionals and with spin–orbit coupling, and its ions at that structure, its Hartree–Fock orbitals and its dipole in small fields, in PySCF (8 atoms): 3,268 s on 8 vCPUs (Intel Xeon).", "ωB97X-D3(BJ) single points of a neutral and its cation, with the neutral's Hartree–Fock orbitals and G0W0 levels, in PySCF (8 atoms): 221 s on 8 vCPUs (Intel Xeon)."]}